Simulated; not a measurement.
{"formula": "AgAu5Zn4", "space_group": "P4/mmm", "property": "plasma frequency and Fermi velocity", "method": {"name": "r²SCAN", "program": "The DFT code and BoltzTraP2 26.3.1", "known_error": "In our tests on 28 metals, its plasma frequencies missed the measured ones by 13% in the median and were mostly too high, most of all in the magnets Fe and FeSn, at 1.7 and 2.6 times the measured."}, "notes": ["BoltzTraP2 interpolated the bands from 2189 irreducible k-points. The sums over the Fermi surface are at 300 K, without spin–orbit coupling. The plasma frequency is Drude's, unscreened. All electrons are taken to have one mean free path λ, which isn't calculated. Correlations that make electrons heavier are left out."], "values": {"plasma_frequency_eV": 8.33, "rms_fermi_velocity_1e5_m_per_s": 13.2, "resistivity_times_mean_free_path_1e-16_ohm_m2": 9.61, "lowest_plasma_frequency_eV": 7.65, "highest_plasma_frequency_eV": 8.64, "resistivity_times_mean_free_path_along_best_axis_1e-16_ohm_m2": 8.74, "resistivity_times_mean_free_path_along_worst_axis_1e-16_ohm_m2": 12.0}, "structure": {"cell": {"a": 3.066, "c": 16.991}, "sites": [["Ag", "1a", 0, 0, 0], ["Au", "1d", 0.5, 0.5, 0.5], ["Au", "2h", 0.5, 0.5, 0.1136], ["Au", "2h", 0.5, 0.5, 0.305], ["Zn", "2g", 0, 0, 0.207], ["Zn", "2g", 0, 0, 0.4024]], "relaxed_in": "r²SCAN", "starting_structure": "a calculated one from the Alexandria database"}, "ground_state": {"method": "r²SCAN", "program": "dft", "energy_above_hull_meV_per_atom": 8, "magnetic_order": "none"}, "notes_on_the_results": {"notes": ["The plasma frequency is 8.64 eV in the ab plane and 7.65 along c, with a root mean square of 8.33. On their own k-mesh, these sums have 0.24 states per eV and atom at the Fermi level.", "The resistivity times λ is 8.74 × 10⁻¹⁶ Ω m² in the ab plane and 12.0 along c, with a harmonic mean of 9.61."]}, "run_times": {"this_property": ["r²SCAN single point with band energies (10 atoms, 324 k-points, bands at 63 k-points): 26 s on 4 vCPUs (AMD EPYC).", "r²SCAN single point with band energies, 10 runs (10 atoms, 324 k-points): from 10 s (bands at 144 k-points) to 23 s (bands at 320 k-points) on 16 vCPUs (AMD EPYC), summing to 3.2 min.", "BoltzTraP2, band interpolation and Boltzmann transport, 5 runs (10 atoms, 8 bands): from 15 s (144 irreducible k-points) to 42 s (2,189 irreducible k-points) on 4 vCPUs (AMD EPYC), summing to 1.8 min.", "Together these used 60 vCPU-minutes."]}}